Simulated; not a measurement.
{"formula": "Pr3TaO7", "space_group": "Cmcm", "property": "refractive index and optical absorption", "method": {"name": "r²SCAN by independent particles, moved to HSE06's gap, without excitons, local fields, phonons or spin–orbit coupling", "program": "our DFT code"}, "notes": ["The 4f electrons of Pr are held in the core, so every transition from or to them is missing, and the real crystal can absorb light below these onsets.", "The onsets share the error of HSE06's gap. In our tests on 35 oxides of early transition metals to which it gave over 4 eV, HSE06's gap was always wider than the measured one, mostly an edge of absorption, by 1.0 eV on average.", "Coordinates of k are in the reciprocal axes of the conventional cell.", "The remaining notes are on the crystal's structure and ground state.", "A real form can lie above another if it is made at high pressure or temperature. DFT can also misrank two forms, as r²SCAN puts rutile above anatase, and hcp Co above bcc.", "Pr is calculated as trivalent, with its 4f electrons held in the core, so their moment and levels are left out. Its PAW file is pslibrary's, regenerated with an added f projector that was set by agreement with VASP.", "Pr's filled 4f level can really lie above the anions' bands, and narrow the gap greatly.", "The gap in r²SCAN is usually too narrow, unless a real 4f level lies inside it.", "The ground state's values with spin–orbit coupling are our DFT code's without it, plus the changes that VASP finds in r²SCAN, since our DFT code can't add it with our PAW files that hold 4f electrons in the core."], "caution": "Some of these results are doubtful; see the notes after them.", "structure": {"cell": {"a": 11.088, "b": 7.55, "c": 7.718}, "sites": [["Pr", "4a", 0, 0, 0], ["Pr", "8g", 0.2256, 0.2989, 0.25], ["Ta", "4b", 0, 0.5, 0], ["O", "4c", 0, 0.4327, 0.25], ["O", "8g", 0.1308, 0.0241, 0.25], ["O", "16h", 0.1251, 0.3148, 0.535]], "relaxed_in": "r²SCAN", "starting_structure": "a calculated one from the Materials Project"}, "values": {"refractive_index_at_long_wavelengths": 2.05, "electronic_permittivity": 4.19, "refractive_index_at_589_nm": 2.09, "refractive_index_at_589_nm_by_polarisation": {"along a": 2.1, "along b": 2.09, "along c": 2.08}, "birefringence_at_long_wavelengths": 0.024, "birefringence_at_589_nm": 0.027, "abbe_number": 36, "onset_of_direct_absorption_at_1_per_μm_eV": 5.33, "onset_above_band_gap_eV": 0.36, "onset_of_direct_absorption_at_10_per_μm_eV": 5.67, "direct_absorption_at_589_nm_per_μm": 0, "efficiency_of_an_ideal_solar_cell_0.5_μm_thick_by_direct_absorption_percent": 0.0}, "ground_state": {"method": "r²SCAN", "program": "our DFT code", "energy_above_hull_meV_per_atom": 6, "magnetic_order_without_4f_moments": "none"}, "notes_on_the_results": {"notes": ["Every transition is moved up by 1.02 eV, which makes the least direct gap 4.97 eV, as in HSE06. That is also its band gap.", "The transition across r²SCAN's least direct gap, at the zone-boundary point k = (1, 0, 0), is forbidden or nearly so: its Kane energy 2|p|²/m is under 0.01 eV. The first transition at that point whose mean Kane energy is 1 eV or more lies 1.23 eV higher.", "Direct absorption that is under 1 per μm, but can still matter in a thick piece, begins at the least direct gap of 4.97 eV.", "Some polarisation reaches 1 per μm at 5.27 eV, and at 5.48 eV all of them do, a spread of 0.22 eV. By axis, it is first reached at 5.48 eV along a, 5.31 eV along b and 5.27 eV along c.", "Up to 12 eV, the mean ε₂, smoothed, has peaks of 5.5 at 7.0 eV and 6.4 at 10.3 eV.", "Spin–orbit coupling, which is left out, narrows the least direct gap by an estimated 0.06 eV, and may move the onsets by as much.", "The remaining notes are on the crystal's structure and ground state.", "The crystal lies 6 meV per atom above another structure of this formula, one built by analogy with a form of Nd₃TaO₇, in space group Pnma."], "on_the_method": {"known_error": "We have no test with 4f electrons held in the core, and in our tests on 54 other crystals with direct gaps over 1.2 eV, it missed the refractive index measured below the gap by 3% on average."}}, "run_times": {"this_property": ["Our DFT code, HSE06 single point with band energies (22 atoms, 3×3×3 k-mesh, bands at 7 k-points): 3.1 min on 16 vCPUs (AMD EPYC).", "Our DFT code, r²SCAN single point with independent-particle optics, 2 runs (22 atoms, 48 k-points): 29 s (1 k-point for the optics, 79 empty bands) and 9.5 min (109 empty bands) on 4 vCPUs (AMD EPYC).", "Together these used 89 vCPU-minutes."]}}